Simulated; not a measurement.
{"formula": "Hf5TaC4", "space_group": "C2/m", "property": "Bader charges", "method": {"name": "r²SCAN, with Bader's analysis of the density", "program": "our DFT code", "known_error": "In our tests on over 100 crystals, our DFT code's and VASP's mean charges of an element differed by 0.01 e in the median, and by about 0.3 e at most, in perchlorates, where our DFT code's match a calculation with all the electrons."}, "notes": ["Sites are numbered by element in the order of the structure's list, and are given only where an element's atoms differ by 0.05 e or more.", "A Bader charge is not an oxidation state: in a salt it's usually smaller, and in an alloy it also counts how the atoms share the space.", "Our own script averages the atoms' charges, and gives any maximum of the density on a bond between two like atoms of a non-metal or metalloid to those atoms.", "Electrons between the atoms, as in an electride, count as an atom's unless the density has a maximum there.", "The values leave out spin–orbit coupling."], "values": {"mean_charges_e": {"Hf": 1.37, "Ta": 1.94, "C": -2.19}, "charges_of_unlike_sites_e": {"Hf1": 1.39, "Hf2": 1.49, "Hf3": 1.23, "C1": -2.22, "C2": -2.17}, "mean_basin_volumes_Å3": {"Hf": 15.8, "Ta": 11.4, "C": 13.5}}, "structure": {"cell": {"a": 13.998, "b": 3.261, "c": 6.519, "beta": 104.08}, "sites": [["Hf", "2a", 0, 0, 0], ["Hf", "4i", 0.3352, 0, 0.653], ["Hf", "4i", 0.3346, 0, 0.1784], ["Ta", "2c", 0, 0, 0.5], ["C", "4i", 0.1665, 0, 0.5865], ["C", "4i", 0.4978, 0, 0.2533]], "relaxed_in": "r²SCAN", "starting_structure": "a calculated one from the Alexandria database"}, "ground_state": {"method": "r²SCAN", "program": "our DFT code", "energy_above_hull_meV_per_atom": 102, "magnetic_order": "none"}, "run_times": {"this_property": ["Our DFT code, r²SCAN single point with Bader charges (10 atoms, 600 k-points): 23 s on 16 vCPUs (AMD EPYC)."]}}